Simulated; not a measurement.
{"formula": "Ca2MnIr4Ge3", "space_group": "P-4m2", "property": "electric field gradients and quadrupole couplings", "method": {"name": "r²SCAN", "program": "dft", "known_error": "These runs use the DFT code's usual PAW data, as the ground state did."}, "notes": ["The gradients are for atoms at rest. Vzz is the tensor's principal value of largest size. A coupling is the size of eQVzz/h, for the isotope's tabulated quadrupole moment Q (Stone, IAEA, INDC(NDS)-0833, 2021). A site's number counts its element's sites in the structure's order.", "Spin–orbit coupling is left out, which can move the gradients at and beside Ir. In our tests it moved some heavy elements' by next to nothing, and Bi's in Bi₂Se₃ by over half.", "The gradients are those of the magnetic state, whose order, uneven filling of the orbitals or slight distortion can give a site a gradient or an asymmetry that the structure's symmetry forbids. Where it makes a site's atoms differ, the largest is given. An NQR line leaves out the hyperfine field of that order, which would split it.", "The remaining notes are on the crystal's structure and ground state.", "A non-collinear magnetic order, of which none was calculated, may be lower.", "r²SCAN can give a metal moments that are too large, or that the real one lacks, and can choose the wrong order."], "caution": "Some of these results are doubtful; see the notes after them.", "structure": {"cell": {"a": 4.166, "c": 10.311}, "sites": [["Ca", "2g", 0, 0.5, 0.2532], ["Mn", "1a", 0, 0, 0], ["Ir", "1c", 0.5, 0.5, 0.5], ["Ir", "1d", 0, 0, 0.5], ["Ir", "2g", 0, 0.5, 0.8663], ["Ge", "1b", 0.5, 0.5, 0], ["Ge", "2g", 0, 0.5, 0.6285]], "relaxed_in": "r²SCAN", "starting_structure": "a calculated one from the Alexandria database"}, "values": {"sites": {"Ca": {"Vzz_1e21_V_per_m2": 0.66, "asymmetry": 0.2, "isotope": "43Ca", "quadrupole_coupling_size_MHz": 0.65, "highest_NQR_line_MHz": 0.139}, "Mn": {"Vzz_1e21_V_per_m2": 0.91, "asymmetry": 0.0, "isotope": "55Mn", "quadrupole_coupling_size_MHz": 7.23, "highest_NQR_line_MHz": 2.17}, "Ir1": {"Vzz_1e21_V_per_m2": 18.1, "asymmetry": 0.0, "Vzz_axis": "along c", "isotope": "191Ir", "quadrupole_coupling_size_MHz": 358, "highest_NQR_line_MHz": 179}, "Ir2": {"Vzz_1e21_V_per_m2": 16.8, "asymmetry": 0.0, "Vzz_axis": "along c", "isotope": "191Ir", "quadrupole_coupling_size_MHz": 332, "highest_NQR_line_MHz": 166}, "Ir3": {"Vzz_1e21_V_per_m2": -15.6, "asymmetry": 0.64, "Vzz_axis": "along c (towards a neighbouring Ge)", "isotope": "191Ir", "quadrupole_coupling_size_MHz": 308, "highest_NQR_line_MHz": 165}, "Ge1": {"Vzz_1e21_V_per_m2": -1.78, "asymmetry": 0.0, "isotope": "73Ge", "quadrupole_coupling_size_MHz": 8.43, "highest_NQR_line_MHz": 1.41}, "Ge2": {"Vzz_1e21_V_per_m2": -5.3, "asymmetry": 0.03, "isotope": "73Ge", "quadrupole_coupling_size_MHz": 25.1, "highest_NQR_line_MHz": 4.18}}}, "ground_state": {"method": "r²SCAN", "program": "dft", "energy_above_hull_meV_per_atom": 5, "magnetic_order": "antiferromagnetic"}, "notes_on_the_results": {"notes": ["By Löwdin's projections in the DFT code, Ir1's d orbitals hold 8.13 electrons, and dxy + dx²−y² − (dxz + dyz)/2 − dz² is −0.21, with z along the axis of Vzz; Ir2's d orbitals hold 8.13 electrons, and dxy + dx²−y² − (dxz + dyz)/2 − dz² is −0.22, with z along the axis of Vzz; Ir3's d orbitals hold 8.25 electrons, and dxy + dx²−y² − (dxz + dyz)/2 − dz² is +0.14, with z along the axis of Vzz. These counts move charge from anions to cations, so they compare only between sites with like neighbours, and to about 0.03 electron. A positive imbalance makes Vzz more positive, but uneven p orbitals, which aren't counted, often outweigh it.", "The gradient at Ir1, Ir2 and Ir3 is less sure than the known error says.", "At Ca, Mn, Ge1 and Ge2, a coarser mesh of k-points may change the gradient by up to a quarter, or by 0.04 × 10²¹ V/m² where it is small."]}, "run_times": {"this_property": ["r²SCAN single point with electric field gradients (20 atoms, 512 k-points, spin-polarised): 2.3 min on 16 vCPUs (Intel Xeon).", "r²SCAN single point with electric field gradients on a coarser k-mesh as a check (20 atoms, 294 k-points, spin-polarised): 5.0 min on 4 vCPUs (Intel Xeon).", "r²SCAN single point (20 atoms, 294 k-points, spin-polarised): 1.8 min on 16 vCPUs (AMD EPYC).", "Together these used 85 vCPU-minutes."]}}